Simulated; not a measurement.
{"what": "Modifying a surface, as before an etch: added Cl, on bare Ru(10-10)", "coverage": "4 Cl atoms in the cell, which is 4.4 per nm², or 1/2 for each (1×1) cell of the unreconstructed face", "series": "The coverage changes, through 1, 2, 4, 6, 8, 12 and 16 in the cell.", "method": "Plane-wave PAW DFT in our DFT code, with a smooth cutoff centred on 570 eV, a shifted 3×4 mesh, a dipole correction, and Gaussian smearing of 0.2 eV, extrapolated to zero. Slabs and gases were relaxed in r²SCAN+rVV10. RPBE and rev-vdW-DF2 are single points on the r²SCAN+rVV10 structures and lattice, and of those only rev-vdW-DF2 has dispersion. The cell keeps the untreated lattice, so a modified layer can be strained. Energies have no zero-point, thermal or spin–orbit terms, and none is a barrier. Each slab's energy had a search for lower electronic states, spin-polarised ones included. Each gas is the lowest of a few shapes, in each functional's own lowest spin, which needn't be the measured ground state.", "starting_surface": "Ru₆₄, over 91.7 Å². The slab was cut from the bulk crystal, with 8 atomic layers. The lowest 2 are held at the bulk's places.", "search": "Basin hopping with short anneals, on the learned potentials PET-MAD-XS and PET-MAD-S (1.6), which have no spin, tried 7,649 structures, with the added atoms on the surface, in its bonds and beneath it. The lowest structures with other added elements were also tried here, first on a learned potential. The surface's own atoms could move, but none was added or lost. A structure didn't count if a molecule had come off, if two like added atoms had bonded, if one lay among the held atoms, or if it stood over 6 Å above the starting top. DFT calculated 16 of them and relaxed 6, with PET-MAD-S choosing the optimiser's steps. The lowest in this cell needn't be the real surface's form, nor one that it can reach.", "known_errors": "This kind's check against measurements passed for structures, and missed for energies and levels. In r²SCAN+rVV10, 25 bond lengths of adatoms on metals, Si and Ge were off by a mean 1.3% (0.03 Å), and the commonest site was right in all 30 layers, though for I on Ni(100) the lowest structure was a rebuilt one, and not the measured overlayer. It overbound H, O, Cl and I on metals by a mean 12% of the bond to the free atom (0.41 eV in 14 cases, against a mark of 8%), and by 28% in the four with a halogen. On those 14, rev-vdW-DF2 erred by 12% and RPBE by 5%. They take the lowest calculated coverage, which can be below the measured one. In r²SCAN+rVV10, eight changes of a work function, ionisation energy or electron affinity were off by a mean 38% (0.51 eV, against a mark of 25%), and 11 of 12 measured signs were right. The largest error was 87% (2.6 eV), for O on diamond, where the search found a rebuilt layer that the real surface needn't have. Against nine measured enthalpies of reactions among main-group gases, the bare electronic energies were off by a mean 2% (0.16 eV) in r²SCAN+rVV10, 8% in RPBE, 5% in rev-vdW-DF2 and 2% in HSE06. Against four of tungsten's fluorides, which also lack spin–orbit coupling, r²SCAN+rVV10 overbound by a mean 7% (0.9 eV). Removal energies haven't been checked against measurements, and aren't etch rates. They can jump by several eV between coverages, with how well the hole heals. Of about 1,600 whose remaining atoms another calculation also reached, a fifth were over 10% lower with the rest in its lowest known form. RPBE's removal energies can be far below the others'. In one test each on Si, TiN and HfO₂, relaxing the slabs in RPBE at its own volume raised them by 1, 5 and 19% (up to 0.65 eV), which closed under a fifth of that difference. A second search, twice as hard and from another seed, ended over 0.05 eV a cell above or below the first in 3 of 78 plain overlayers, and in 33 of 76 rebuilt layers. Those 33 differed by a median 3% of the mean reaction energy (0.04 eV), and four by over 10%. On the same structures and one k-point, VASP differed from our DFT code by a mean 0.7% in both 173 reaction energies (0.01 eV) and 100 removal energies (0.03 eV).", "doubts": ["Some of these results are doubtful; see the notes after them."], "lowest_structure_in_r²SCAN+rVV10": "The added atoms lie on the surface, and break none of its back bonds.", "reaction_energies_eV (negative is downhill)": [{"reaction": "1/2 Cl₂(g) → Cl(surface)", "mean_from_the_starting_surface": {"r²SCAN+rVV10": -2.85, "RPBE": -2.22, "rev-vdW-DF2": -2.64}, "methods_on_its_sign": "they agree", "mean_from_2_to_4_in_the_cell": {"r²SCAN+rVV10": -2.88, "RPBE": -2.22, "rev-vdW-DF2": -2.66}}, {"reaction": "Cl(g) → Cl(surface)", "mean_from_the_starting_surface": {"r²SCAN+rVV10": -4.16, "RPBE": -3.52, "rev-vdW-DF2": -4.06}, "methods_on_its_sign": "they agree"}, {"reaction": "HCl(g) → Cl(surface) + 1/2 H₂(g)", "mean_from_the_starting_surface": {"r²SCAN+rVV10": -1.89, "RPBE": -1.32, "rev-vdW-DF2": -1.78}, "methods_on_its_sign": "they agree"}], "taking_off_an_atom": {"about": "The energy to take one atom of the surface into the gas, alone or with ligands from within 5 Å. PET-MAD-S ranked up to 12 unlike atoms that have enough within that reach, mostly with only their own and the nearest others, and DFT relaxed what the easiest of those left behind. That had no further search, so each value is an upper bound on its reaction's energy in this cell. A lone atom was taken from a modified site. Bonds and moves are net changes, since a like atom can drop into the hole. Only these products were tried.", "from_this_surface": [{"leaves_as": "Ru(g)", "its_unpaired_electrons_in_r²SCAN+rVV10": 4, "energy_eV": {"r²SCAN+rVV10": 7.87, "RPBE": 7.0, "rev-vdW-DF2": 8.26}, "methods_on_the_sign": "they agree", "bonds_cut": {"Ru–Ru": 8, "Ru–Cl": 1}, "net_bonds_gained_by_the_rest": {"Ru–Cl": 1}, "atoms_tried": 1, "largest_move_of_the_rest_Å": 1.19, "doubts": ["Some of these results are doubtful; see the notes after them."], "notes_on_the_results": {"doubts": ["It's magnetic in r²SCAN+rVV10 (12.2 μB over all atoms) but hardly or not at all in RPBE, so that may be r²SCAN's known excess of magnetism.", "In r²SCAN+rVV10 the program warned of: unconfirmed state.", "In RPBE the program warned of: unconfirmed state.", "In rev-vdW-DF2 the program warned of: unconfirmed state."]}}, {"leaves_as": "RuCl₃(g)", "its_unpaired_electrons_in_r²SCAN+rVV10": 3, "energy_eV": {"r²SCAN+rVV10": 9.3, "RPBE": 7.1, "rev-vdW-DF2": 9.15}, "methods_on_the_sign": "they agree", "bonds_cut": {"Ru–Ru": 8, "Ru–Cl": 5}, "its_ligands": "It had 1 of its 3 ligands, and took 2 from other atoms.", "atoms_tried": 2, "largest_move_of_the_rest_Å": 0.12, "doubts": ["Some of these results are doubtful; see the notes after them."], "notes_on_the_results": {"doubts": ["It's magnetic in r²SCAN+rVV10 (12.3 μB over all atoms) but hardly or not at all in RPBE, so that may be r²SCAN's known excess of magnetism."]}}], "from_the_starting_surface": [{"leaves_as": "Ru(g)", "its_unpaired_electrons_in_r²SCAN+rVV10": 4, "energy_eV": {"r²SCAN+rVV10": 7.91, "RPBE": 6.92, "rev-vdW-DF2": 8.22}, "methods_on_the_sign": "they agree", "bonds_cut": {"Ru–Ru": 8}, "atoms_tried": 3, "largest_move_of_the_rest_Å": 0.07, "doubts": ["Some of these results are doubtful; see the notes after them."], "notes_on_the_results": {"doubts": ["It's magnetic in r²SCAN+rVV10 (13.0 μB over all atoms) but hardly or not at all in RPBE, so that may be r²SCAN's known excess of magnetism.", "In r²SCAN+rVV10 the program warned of: unconfirmed state.", "In RPBE the program warned of: unconfirmed state.", "In rev-vdW-DF2 the program warned of: unconfirmed state."]}}]}, "the_modified_layer": {"about": "All in r²SCAN+rVV10, as means over each group. For the surface's own atoms, two numbers are the values before and after the modification. Bonds are judged by distance. A back bond joins two of the starting surface's atoms, other than H and terminal groups, and counts as broken once it's 25% longer or another atom has gone into it. ICOHP (more negative for a stronger covalent bond, and not a bond energy) and the bond order ICOBI come from our DFT code's own, still provisional projection, and compare only between bonds of the same elements. Bader's charges are left out where their basins are in doubt. Löwdin's depend on the projection, and show only trends.", "added_atoms": [{"atoms": "4 Cl, bonded to 2 Ru", "height_over_those_Å": 1.99, "Bader_charge_e": -0.46, "Löwdin_charge_e": -0.25, "Cl–Ru": {"length_Å": 2.383, "ICOHP_eV": -2.53, "ICOBI": 0.37}}], "lowest_and_highest_added_atom_over_the_starting_top_Å": [2.03, 2.03], "mean_distance_to_the_nearest_like_added_atom_Å": {"Cl": 4.99}, "the_surface's_atoms": [{"atoms": "8 Ru, bonded to 1 Cl of the added atoms", "rise_Å": 0.05, "Bader_charge_e": [-0.04, 0.14], "change_of_Löwdin_charge_e": 0.1, "size_of_the_Hirshfeld_moment_μB": [0.75, 0.39], "back_bonds_an_atom": {"before": 8.0, "kept": 8.0}, "kept_back_bonds": {"to": "Ru", "length_Å": [2.627, 2.646], "ICOHP_eV": [-1.64, -1.56], "ICOBI": [0.386, 0.362]}}], "broken_back_bonds_in_the_cell": 0, "the_cell's_net_and_summed_absolute_moments_μB": {"before": [-0.0, 13.8], "after": [-0.22, 11.5], "note": "7.0 of that last sum lies on the held atoms at the slab's back, and not in the modified layer."}}, "levels_eV": {"work_function_before_and_after": {"r²SCAN+rVV10": [4.86, 5.47], "RPBE": [4.57, 5.22], "rev-vdW-DF2": [5.01, 5.51]}, "its_change": {"r²SCAN+rVV10": 0.61, "RPBE": 0.66, "rev-vdW-DF2": 0.5}}, "other_structures": {"others_that_r²SCAN+rVV10_relaxed_to_within_0.01_to_0.2_eV_a_cell": 5}, "structure": {"about": "Relaxed in r²SCAN+rVV10, in Cartesian Å, and without its 32 deepest atoms.", "cell": [[10.788, 0.0, 0.0], [0.0, 8.504, 0.0], [0.0, 0.0, 27.0]], "added": ["Cl 6.74 7.43 11.67", "Cl 4.05 3.22 11.67", "Cl 1.34 7.43 11.67", "Cl 9.44 3.22 11.67"], "others": ["Ru 8.06 7.44 9.68", "Ru 2.73 3.19 9.68", "Ru 2.66 7.44 9.68", "Ru 8.13 3.19 9.68", "Ru 10.76 3.19 9.68", "Ru 0.03 7.44 9.68", "Ru 5.37 3.19 9.68", "Ru 5.42 7.44 9.68", "Ru 6.74 1.12 8.94", "Ru 4.04 1.01 8.94", "Ru 1.35 1.11 8.93", "Ru 9.44 1.01 8.93", "Ru 6.74 5.26 8.93", "Ru 4.04 5.37 8.93", "Ru 1.35 5.26 8.93", "Ru 9.44 5.37 8.93", "Ru 9.44 3.19 7.45", "Ru 1.35 7.44 7.45", "Ru 4.05 3.19 7.45", "Ru 6.74 7.44 7.45", "Ru 9.44 7.44 7.40", "Ru 4.05 7.44 7.40", "Ru 6.74 3.19 7.40", "Ru 1.35 3.19 7.40", "Ru 10.79 1.06 6.66", "Ru 5.39 1.06 6.65", "Ru 8.09 1.06 6.65", "Ru 2.70 1.06 6.65", "Ru 10.79 5.31 6.65", "Ru 5.39 5.31 6.65", "Ru 2.70 5.31 6.65", "Ru 8.09 5.31 6.65"]}, "notes_on_the_results": {"doubts": ["It's magnetic in r²SCAN+rVV10 (11.5 μB over all atoms) but hardly or not at all in RPBE, so that may be r²SCAN's known excess of magnetism.", "In r²SCAN+rVV10 the program warned of: unconfirmed state.", "In RPBE the program warned of: unconfirmed state.", "In rev-vdW-DF2 the program warned of: unconfirmed state.", "Of the starting surface: It's magnetic in r²SCAN+rVV10 (13.8 μB over all atoms) but hardly or not at all in RPBE, so that may be r²SCAN's known excess of magnetism."]}, "run_times": ["r²SCAN+rVV10 relaxation of the starting surface in our DFT code, with other functionals' single points (64 atoms): 5,924 s on 16 vCPUs (AMD EPYC).", "r²SCAN+rVV10 relaxations of a gas in our DFT code, with other functionals' single points, 6 runs (1 to 4 atoms): 29 to 2,115 s each on 8 vCPUs (AMD EPYC).", "relaxations with the treatment undone, on the learned potential PET-MAD-S (1.6): 34 s on 32 vCPUs (Intel Xeon 6975P-C).", "r²SCAN+rVV10 relaxations of the surfaces that products leave behind, in our DFT code, with other functionals' single points, 2 runs (63 to 67 atoms): 2,002 to 7,126 s each on 32 vCPUs (AMD EPYC, Intel Xeon).", "basin hopping on the learned potentials PET-MAD-XS and PET-MAD-S (1.6), 2 runs (68 atoms): 395 to 446 s each on 16 vCPUs (AMD EPYC).", "r²SCAN+rVV10 relaxations of a coverage's candidates in our DFT code, with other functionals' single points (68 atoms): 10,307 s on 32 vCPUs (AMD EPYC).", "relaxations with a learned potential, and not DFT, 2 runs (68 atoms): 1 s each on one shared H100."]}